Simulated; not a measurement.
{"formula": "Y6AlSe4", "space_group": "Cmcm", "property": "electric field gradients and quadrupole couplings", "method": {"name": "r²SCAN+rVV10", "program": "dft", "known_error": "These runs use the DFT code's usual PAW data, as the ground state did."}, "notes": ["The gradients are for atoms at rest. Vzz is the tensor's principal value of largest size. A coupling is the size of eQVzz/h, for the isotope's tabulated quadrupole moment Q (Stone, IAEA, INDC(NDS)-0833, 2021). A site's number counts its element's sites in the structure's order.", "The gradients are those of the magnetic state, whose order, uneven filling of the orbitals or slight distortion can give a site a gradient or an asymmetry that the structure's symmetry forbids. Where it makes a site's atoms differ, the largest is given. An NQR line leaves out the hyperfine field of that order, which would split it."], "caution": "Some of these results are doubtful; see the notes after them.", "structure": {"cell": {"a": 3.995, "b": 13.418, "c": 20.612}, "sites": [["Y", "4a", 0, 0, 0], ["Y", "4c", 0, 0.1602, 0.25], ["Y", "8f", 0, 0.2663, 0.5987], ["Y", "8f", 0, 0.4461, 0.1646], ["Al", "4c", 0, 0.8274, 0.25], ["Se", "8f", 0, 0.086, 0.1232], ["Se", "8f", 0, 0.3573, 0.0361]], "relaxed_in": "r²SCAN+rVV10", "starting_structure": "a calculated one from the Alexandria database"}, "values": {"sites": {"Y1": {"Vzz_1e21_V_per_m2": -2.37, "asymmetry": 0.25}, "Y2": {"Vzz_1e21_V_per_m2": 2.23, "asymmetry": 0.55}, "Y3": {"Vzz_1e21_V_per_m2": 0.22, "asymmetry": 0.98}, "Y4": {"Vzz_1e21_V_per_m2": 2.63, "asymmetry": 0.93}, "Al": {"Vzz_1e21_V_per_m2": 1.39, "asymmetry": 0.36, "Vzz_axis": "along a", "isotope": "27Al", "quadrupole_coupling_size_MHz": 4.94, "highest_NQR_line_MHz": 1.45}, "Se1": {"Vzz_1e21_V_per_m2": -3.05, "asymmetry": 0.14}, "Se2": {"Vzz_1e21_V_per_m2": 1.48, "asymmetry": 0.36}}}, "ground_state": {"method": "r²SCAN+rVV10", "program": "dft", "energy_above_hull_meV_per_atom": 0, "magnetic_order": "antiferromagnetic"}, "notes_on_the_results": {"notes": ["At Y1, Y2, Y3, Y4, Se1 and Se2, a coarser mesh of k-points may change the gradient by up to a quarter, or by 0.04 × 10²¹ V/m² where it is small.", "Where the asymmetry is near 1, Vzz's sign and axis say little.", "The remaining notes are on the crystal's structure and ground state.", "Only some starts reach its moments, and DFT often gives such a metal moments that the real one lacks, so this one's may not be real."]}, "run_times": {"this_property": ["r²SCAN+rVV10 single point with electric field gradients (44 atoms, 96 k-points, spin-polarised): 2.8 min on 16 vCPUs (Intel Xeon).", "r²SCAN+rVV10 single point with electric field gradients on a coarser k-mesh as a check (44 atoms, 54 k-points, spin-polarised): 2.6 min on 16 vCPUs (Intel Xeon).", "Together these used 86 vCPU-minutes."]}}